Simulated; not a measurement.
{"what": "Modifying a surface, as before an etch: added H, on bare Rh(100)", "coverage": "12 H atoms in the cell, which is 10.5 per nm², or 3/4 for each (1×1) cell of the unreconstructed face", "series": "The coverage changes, through 1, 4, 8, 12, 16, 24 and 32 in the cell.", "method": "Plane-wave PAW DFT in our DFT code, with a smooth cutoff centred on 570 eV, a Γ-centred 3×3 mesh, a dipole correction, and Gaussian smearing of 0.2 eV, extrapolated to zero. Slabs and gases were relaxed in r²SCAN+rVV10. RPBE and rev-vdW-DF2 are single points on the r²SCAN+rVV10 structures and lattice, and of those only rev-vdW-DF2 has dispersion. The cell keeps the untreated lattice, so a modified layer can be strained. Energies have no zero-point, thermal or spin–orbit terms, and none is a barrier. Each slab's energy had a search for lower electronic states, spin-polarised ones included. Each gas is the lowest of a few shapes, in each functional's own lowest spin, which needn't be the measured ground state.", "starting_surface": "Rh₈₀, over 114.8 Å². The slab was cut from the bulk crystal, with 5 atomic layers. The lowest 2 are held at the bulk's places.", "search": "Basin hopping with short anneals, on the learned potentials PET-MAD-XS and PET-MAD-S (1.6), which have no spin, tried 19,637 structures, with the added atoms on the surface, in its bonds and beneath it. The lowest structures with other added elements were also tried here, first on a learned potential. The surface's own atoms could move, but none was added or lost. A structure didn't count if a molecule had come off (but for a hydride that hydrogen bonds hold), if two like added atoms had bonded, if one lay among the held atoms, or if it stood over 6 Å above the starting top. DFT calculated 16 of them and relaxed 5, with PET-MAD-S choosing the optimiser's steps. DFT ranked them without spin, apart from the few that had a search for lower states. The lowest in this cell needn't be the real surface's form, nor one that it can reach.", "known_errors": "This kind's check against measurements passed for structures, and missed for energies and levels. In r²SCAN+rVV10, 25 bond lengths of adatoms on metals, Si and Ge were off by a mean 1.3% (0.03 Å), and the commonest site was right in all 30 layers, though for I on Ni(100) the lowest structure was a rebuilt one, and not the measured overlayer. It overbound H, O, Cl and I on metals by a mean 12% of the bond to the free atom (0.41 eV in 14 cases, against a mark of 8%), and by 28% in the four with a halogen. On those 14, rev-vdW-DF2 erred by 12% and RPBE by 5%. They take the lowest calculated coverage, which can be below the measured one. In r²SCAN+rVV10, eight changes of a work function, ionisation energy or electron affinity were off by a mean 38% (0.51 eV, against a mark of 25%), and 11 of 12 measured signs were right. The largest error was 87% (2.6 eV), for O on diamond, where the search found a rebuilt layer that the real surface needn't have. Against nine measured enthalpies of reactions among main-group gases, the bare electronic energies were off by a mean 2% (0.16 eV) in r²SCAN+rVV10, 8% in RPBE, 5% in rev-vdW-DF2 and 2% in HSE06. Against four of tungsten's fluorides, which also lack spin–orbit coupling, r²SCAN+rVV10 overbound by a mean 7% (0.9 eV). Removal energies haven't been checked against measurements, and aren't etch rates. They can jump by several eV between coverages, with how well the hole heals. Of about 1,600 whose remaining atoms another calculation also reached, a fifth were over 10% lower with the rest in its lowest known form. RPBE's removal energies can be far below the others'. In one test each on Si, TiN and HfO₂, relaxing the slabs in RPBE at its own volume raised them by 1, 5 and 19% (up to 0.65 eV), which closed under a fifth of that difference. A second search, twice as hard and from another seed, ended over 0.05 eV a cell above or below the first in 3 of 78 plain overlayers, and in 33 of 76 rebuilt layers. Those 33 differed by a median 3% of the mean reaction energy (0.04 eV), and four by over 10%. On the same structures and one k-point, VASP differed from our DFT code by a mean 0.7% in both 173 reaction energies (0.01 eV) and 100 removal energies (0.03 eV).", "doubts": ["Some of these results are doubtful; see the notes after them."], "lowest_structure_in_r²SCAN+rVV10": "The added atoms lie on the surface, and break none of its back bonds.", "reaction_energies_eV (negative is downhill)": [{"reaction": "1/2 H₂(g) → H(surface)", "mean_from_the_starting_surface": {"r²SCAN+rVV10": -0.63, "RPBE": -0.34, "rev-vdW-DF2": -0.5}, "methods_on_its_sign": "they agree", "mean_from_8_to_12_in_the_cell": {"r²SCAN+rVV10": -0.6, "RPBE": -0.3, "rev-vdW-DF2": -0.48}}, {"reaction": "H(g) → H(surface)", "mean_from_the_starting_surface": {"r²SCAN+rVV10": -2.96, "RPBE": -2.63, "rev-vdW-DF2": -2.93}, "methods_on_its_sign": "they agree"}], "taking_off_an_atom": {"about": "The energy to take one atom of the surface into the gas, alone or with ligands from within 5 Å. PET-MAD-S ranked up to 12 unlike atoms that have enough within that reach, mostly with only their own and the nearest others, and DFT relaxed what the easiest of those left behind. That had no further search, so each value is an upper bound on its reaction's energy in this cell. A lone atom was taken from a modified site. Bonds and moves are net changes, since a like atom can drop into the hole. Only these products were tried.", "from_this_surface": [{"leaves_as": "Rh(g)", "its_unpaired_electrons_in_r²SCAN+rVV10": 3, "energy_eV": {"r²SCAN+rVV10": 6.51, "RPBE": 5.47, "rev-vdW-DF2": 6.83}, "methods_on_the_sign": "they agree", "bonds_cut": {"Rh–Rh": 8, "Rh–H": 2}, "net_bonds_gained_by_the_rest": {"Rh–H": 2}, "atoms_tried": 2, "largest_move_of_the_rest_Å": 1.43, "doubts": ["Some of these results are doubtful; see the notes after them."], "notes_on_the_results": {"doubts": ["It's magnetic in r²SCAN+rVV10 (6.8 μB over all atoms) but hardly or not at all in RPBE, so that may be r²SCAN's known excess of magnetism."]}}], "from_the_starting_surface": [{"leaves_as": "Rh(g)", "its_unpaired_electrons_in_r²SCAN+rVV10": 3, "energy_eV": {"r²SCAN+rVV10": 6.48, "RPBE": 5.55, "rev-vdW-DF2": 6.83}, "methods_on_the_sign": "they agree", "bonds_cut": {"Rh–Rh": 8}, "atoms_tried": 1, "largest_move_of_the_rest_Å": 0.04, "doubts": ["Some of these results are doubtful; see the notes after them."], "notes_on_the_results": {"doubts": ["In r²SCAN+rVV10 the program warned of: unconfirmed nonmagnetic state."]}}]}, "the_modified_layer": {"about": "All in r²SCAN+rVV10, as means over each group. For the surface's own atoms, two numbers are the values before and after the modification. Bonds are judged by distance. A back bond joins two of the starting surface's atoms, other than H and terminal groups, and counts as broken once it's 25% longer or another atom has gone into it. ICOHP (more negative for a stronger covalent bond, and not a bond energy) and the bond order ICOBI come from our DFT code's own, still provisional projection, and compare only between bonds of the same elements. Bader's charges are left out where their basins are in doubt. Löwdin's depend on the projection, and show only trends.", "added_atoms": [{"atoms": "12 H, bonded to 2 Rh", "height_over_those_Å": 1.12, "Bader_charge_e": -0.15, "Löwdin_charge_e": -0.14, "H–Rh": {"length_Å": 1.751, "ICOHP_eV": -2.17, "ICOBI": 0.34}}], "lowest_and_highest_added_atom_over_the_starting_top_Å": [1.15, 1.16], "mean_distance_to_the_nearest_like_added_atom_Å": {"H": 2.68}, "the_surface's_atoms": [{"atoms": "12 Rh, bonded to 2 H of the added atoms", "rise_Å": 0.04, "Bader_charge_e": [-0.04, 0.11], "change_of_Löwdin_charge_e": 0.13, "back_bonds_an_atom": {"before": 8.0, "kept": 8.0}, "kept_back_bonds": {"to": "Rh", "length_Å": [2.65, 2.666], "ICOHP_eV": [-1.33, -1.18], "ICOBI": [0.267, 0.219]}}], "broken_back_bonds_in_the_cell": 0, "the_cell's_net_and_summed_absolute_moments_μB": {"after": [4.75, 5.5], "note": "5.0 of that last sum lies on the held atoms at the slab's back, and not in the modified layer."}}, "levels_eV": {"work_function_before_and_after": {"r²SCAN+rVV10": [5.2, 5.65], "RPBE": [4.92, 5.36], "rev-vdW-DF2": [5.38, 5.72]}, "its_change": {"r²SCAN+rVV10": 0.44, "RPBE": 0.44, "rev-vdW-DF2": 0.34}}, "other_structures": {"others_that_r²SCAN+rVV10_relaxed_to_within_0.01_to_0.2_eV_a_cell": 4, "some_with_other_sites_or_bonds (which needn't be the next lowest)": [{"r²SCAN+rVV10_energy_above_this_one_eV_a_cell": 0.19, "added_atoms": "8 H bonded to 3 Rh; 4 H bonded to 2 Rh. Broken bonds of the surface's own: 8. New ones: 8."}]}, "structure": {"about": "Relaxed in r²SCAN+rVV10, in Cartesian Å, and without its 32 deepest atoms.", "cell": [[10.714, 0.0, 0.0], [0.0, 10.714, 0.0], [0.0, 0.0, 27.0]], "added": ["H 5.36 6.69 10.67", "H 8.04 6.70 10.67", "H 2.68 6.70 10.67", "H 0.00 6.70 10.67", "H 0.00 3.81 10.66", "H 10.71 9.59 10.66", "H 2.68 3.80 10.66", "H 5.36 9.59 10.66", "H 8.04 3.79 10.66", "H 5.36 3.80 10.66", "H 2.68 9.60 10.66", "H 8.03 9.60 10.66"], "others": ["Rh 6.70 6.70 9.55", "Rh 1.34 6.70 9.55", "Rh 9.38 6.70 9.55", "Rh 4.02 6.70 9.55", "Rh 6.70 4.00 9.55", "Rh 4.02 9.40 9.55", "Rh 1.34 4.00 9.55", "Rh 9.38 9.40 9.55", "Rh 4.02 4.00 9.55", "Rh 1.34 9.40 9.55", "Rh 9.38 4.00 9.55", "Rh 6.70 9.40 9.55", "Rh 9.37 1.34 9.50", "Rh 1.34 1.34 9.50", "Rh 4.02 1.34 9.50", "Rh 6.70 1.34 9.50", "Rh 5.36 5.36 7.70", "Rh 8.04 5.36 7.70", "Rh 0.00 5.36 7.70", "Rh 2.68 8.04 7.70", "Rh 2.68 5.36 7.70", "Rh 8.04 8.04 7.70", "Rh 5.36 8.04 7.70", "Rh 0.00 8.04 7.70", "Rh 0.00 2.67 7.69", "Rh 10.71 0.01 7.69", "Rh 5.36 0.01 7.69", "Rh 2.68 2.67 7.69", "Rh 8.04 0.01 7.69", "Rh 5.36 2.67 7.69", "Rh 8.04 2.67 7.69", "Rh 2.68 0.01 7.69", "Rh 4.02 4.02 5.79", "Rh 6.70 4.02 5.79", "Rh 9.38 4.02 5.79", "Rh 1.34 9.37 5.79", "Rh 9.37 9.37 5.79", "Rh 6.70 9.37 5.79", "Rh 1.34 4.02 5.79", "Rh 4.02 9.37 5.79", "Rh 4.02 6.70 5.78", "Rh 9.37 6.70 5.78", "Rh 6.70 6.70 5.78", "Rh 1.34 6.70 5.78", "Rh 6.70 1.34 5.78", "Rh 1.34 1.34 5.78", "Rh 4.02 1.34 5.78", "Rh 9.37 1.34 5.78"]}, "notes_on_the_results": {"doubts": ["It's magnetic in r²SCAN+rVV10 (5.5 μB over all atoms) but hardly or not at all in RPBE, so that may be r²SCAN's known excess of magnetism.", "Of the starting surface: In r²SCAN+rVV10 the program warned of: unconfirmed nonmagnetic state."]}, "run_times": ["r²SCAN+rVV10 relaxation of the starting surface in our DFT code, with other functionals' single points (80 atoms): 3,024 s on 16 vCPUs (AMD EPYC).", "r²SCAN+rVV10 relaxations of a gas in our DFT code, with other functionals' single points, 3 runs (1 to 2 atoms): 29 to 394 s each on 8 vCPUs (AMD EPYC).", "relaxations with the treatment undone, on the learned potential PET-MAD-S (1.6): 12 s on 32 vCPUs (Intel Xeon).", "r²SCAN+rVV10 relaxations of the surfaces that products leave behind, in our DFT code, with other functionals' single points, 2 runs (79 to 91 atoms): 1,570 to 6,209 s each on 32 vCPUs (AMD EPYC, Intel Xeon).", "basin hopping on the learned potentials PET-MAD-XS and PET-MAD-S (1.6), 2 runs (92 atoms): 2,215 to 2,235 s each on 16 vCPUs (Intel Xeon).", "r²SCAN+rVV10 relaxations of a coverage's candidates in our DFT code, with other functionals' single points (92 atoms): 5,401 s on 32 vCPUs (AMD EPYC).", "relaxations with a learned potential, and not DFT (92 atoms): 1 s on one shared H100."]}